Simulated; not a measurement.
{"formula": "SiS2", "space_group": "Ibam", "property": "core-level shift in X-ray photoemission", "of": {"line": "S 2p", "reference": "2H-TaS₂, in space group 194"}, "method": {"name": "r²SCAN without spin–orbit coupling, with a core electron taken out of one atom in a supercell of 48 atoms, and the valence electrons relaxed (ΔSCF). Our own script subtracts the reference crystal's result", "program": "VASP 6.6.1, with our DFT code and pydefect 0.10.1 for a charged supercell's images", "known_error": "In our tests on 31 lines of mostly covalent crystals with a gap and no oxygen or halogen, it missed the measured shifts by 0.3 eV on average, usually too high, and by about 0.9 in diamond, AlN and ZnS, while in ionic oxides most shifts were about 1 eV too high."}, "notes": ["The hole leaves the supercell charged. The screening part includes a correction of +0.50 eV for its periodic images, with the electrons' permittivity of 3.4 to 4.8 that our DFT code gives in r²SCAN.", "Counted from the valence band's top, as the known error's measurements of such crystals are too, a shift tells as much of that top as of the atom's charge. Counted from the Fermi level, as most spectra are, the line would lie higher by up to that top's real distance from the conduction band. The top is r²SCAN's, whose error differs between kinds of state, so a small shift between two crystals with unlike tops may be the functional's.", "A positive shift is a higher binding energy than the reference's. The initial-state part is from the level's depth in the ground state, and the screening part is positive where the hole is screened less well than in the reference. Satellites, vibrations and surfaces are left out.", "The level's depth is from the crystal's own cell, and the screening part from two runs of the supercell with the same settings, with the hole and without. There the hole's atom is a species of its own, and the others may have softer PAW files.", "The reference was calculated at its measured structure.", "The remaining notes are on the crystal's structure and ground state.", "The crystal lies 7 meV per atom above another structure of this formula, one from the Materials Project in space group P2_1/c, whose strongest bonds, judged by their lengths, form layers.", "A real form can lie above another if it is made at high pressure or temperature. DFT can also misrank two forms, as r²SCAN puts rutile above anatase, and hcp Co above bcc.", "The gap in r²SCAN+rVV10 is typically 20 to 30% too narrow, by our tests."], "values": {"binding_energy_from_the_valence_band_top_eV": 161.46, "binding_energy_shift_eV": 0.65, "initial_state_part_eV": -0.62, "screening_part_eV": 1.27, "counted_from": "the valence band's top", "reference_counted_from": "the Fermi level"}, "structure": {"cell": {"a": 5.537, "b": 9.543, "c": 5.524}, "sites": [["Si", "4a", 0, 0, 0.25], ["S", "8j", 0.211, 0.1184, 0]], "relaxed_in": "r²SCAN+rVV10", "starting_structure": "a measured one from the Crystallography Open Database"}, "ground_state": {"method": "r²SCAN+rVV10", "program": "our DFT code", "energy_above_hull_meV_per_atom": 7, "magnetic_order": "none"}, "run_times": {"this_property": ["Our DFT code, r²SCAN DFPT permittivity and Born charges with their ground state (6 atoms, 72 k-points, further k-points of its own for the field's response): 19 s on 4 vCPUs (Intel Xeon).", "pydefect, image-charge correction: 2 s on 4 vCPUs (Intel Xeon).", "Its runs, timed or not, include those on its reference."]}}